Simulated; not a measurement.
{"formula": "SnRuSbO6", "space_group": "P4_2nm", "property": "relaxed structure and formation energy", "method": {"name": "r²SCAN", "program": "dft", "known_error": "On oxides and halides in our tests, it missed measured formation enthalpies by 0.07 eV per atom and volumes by 1% on average. Its competing phases and elements may have used any of our builds. Put on one zero, their energies agreed within 0.13 meV per atom in nine of ten, but about one magnetic run in fifty ended in another state."}, "notes": ["A learned potential took the relaxation's first steps, and DFT finished it. No distortion of lower symmetry was looked for, except any that an order of spins or orbitals brings, so the crystal may be unstable against one.", "The values with spin–orbit coupling rest on a further run, with no atom moved and the spins started along c. All the others leave it out.", "The hull is built from a list of measured and predicted phases of these elements, in the same method. Most of those were relaxed by a learned potential and then loosely by DFT, which in a few left the potential's cell as it was.", "In our tests the cohesive energies of 22 transition metals missed by 0.4 eV per atom on average, and a compound carries its elements' errors in proportion.", "A label such as O1 counts that element's sites, in the structure's order.", "Our list of phases has no other structure of this formula, so none was compared.", "Its gap is called direct or indirect in the zone of the magnetic cell, which is twice as large as the crystal's primitive cell and folds its bands.", "The magnetic orders were compared without spin–orbit coupling, which is strong on Ru, and can change which is lowest.", "r²SCAN can choose the wrong magnetic order, or give one to a crystal that really has none."], "caution": "Some of these results are doubtful; see the notes after them.", "values": {"formation_energy_eV_per_atom": -1.506, "energy_above_hull_meV_per_atom": 19, "cohesive_energy_eV_per_atom": 4.75, "band_gap_eV": 0.37, "gap_is_direct": false, "least_direct_gap_eV": 0.38, "density_g_per_cm3": 6.99, "volume_Å3_per_atom": 11.55, "magnetic_order": "antiferromagnetic", "kind_of_order_is_decided_in_this_method": false, "net_moment_μB_per_formula_unit": 0.0, "formation_energy_with_spin_orbit_eV_per_atom": -1.5, "band_gap_with_spin_orbit_eV": 0.37, "dimensions_of_bonding": 3, "is_polar": true, "nearest_neighbours_Å": {"Sb–O": 2.0, "Ru–O": 2.02, "Sn–O": 2.05}, "neighbours": {"Sn": "6 O (4 at 2.05 and 2 at 2.07 Å) [SnO₆ octahedron, angles 77 to 102°]", "Ru": "6 O (2 at 2.02 and 4 at 2.05 Å) [RuO₆ octahedron, angles 76 to 103°]", "Sb": "6 O (4 at 2.00 and 2 at 2.02 Å) [SbO₆ octahedron, angles 78 to 101°]", "O1": "1 Sb at 2.00 Å, 1 Ru at 2.05 Å and 1 Sn at 2.05 Å", "O2": "1 Sb at 2.00 Å, 1 Sn at 2.05 Å and 1 Ru at 2.05 Å", "O3": "1 Sb at 2.02 Å, 1 Ru at 2.02 Å and 1 Sn at 2.07 Å"}, "shortest_distances_of_other_pairs_Å": {"Sn–Ru": 3.17, "Sn–Sb": 3.17, "Ru–Sb": 3.18}, "lowest_mixture_of_other_formulas": [{"formula": "RuSbO4", "space_group": "I4_1md", "share_of_atoms": 0.667, "formation_energy_eV_per_atom": -1.354, "structure_is_from": "Alexandria"}, {"formula": "SnO2", "space_group": "P4_2/mnm", "share_of_atoms": 0.333, "formation_energy_eV_per_atom": -1.869, "structure_is_from": "the Materials Project"}], "energy_above_that_mixture_meV_per_atom": 19}, "structure": {"cell": {"a": 4.674, "c": 9.517}, "sites": [["Sn", "2a", 0, 0, 0], ["Ru", "2a", 0, 0, 0.3327], ["Sb", "2a", 0, 0, 0.6664], ["O", "4c", 0.1898, 0.1898, 0.5029], ["O", "4c", 0.1976, 0.1976, 0.1663], ["O", "4c", 0.1947, 0.1947, 0.8294]], "relaxed_in": "r²SCAN", "before_relaxation": {"source": "a calculated one from the Alexandria database", "space_group": "P4_2nm", "cell": {"a": 4.738, "c": 9.654}, "sites": [["Sn", "2a", 0, 0, 0], ["Ru", "2a", 0, 0, 0.333], ["Sb", "2a", 0, 0, 0.6666], ["O", "4c", 0.1884, 0.1884, 0.5004], ["O", "4c", 0.1951, 0.1951, 0.1683], ["O", "4c", 0.1967, 0.1967, 0.8303]]}}, "notes_on_the_results": {"notes": ["Through its 6 O, Sn shares edges with 1 Ru and 1 Sb, and corners with 4 Ru and 4 Sb. Through its 6 O, Ru shares edges with 1 Sn and 1 Sb, and corners with 4 Sn and 4 Sb. Through its 6 O, Sb shares edges with 1 Sn and 1 Ru, and corners with 4 Sn and 4 Ru.", "The formation energy is relative to grey Sn, hcp Ru, rhombohedral Sb and O₂ molecules.", "The magnetic order is undecided, since the lowest states are too close to rank with confidence.", "The gap depends on the order: in r²SCAN and on the same k-points, another state, with a net moment of 1.0 μB per formula unit, has a gap that is 0.15 eV narrower.", "Spin–orbit coupling changes the gap by at most a third, and on average narrows the direct gaps by under a third of the least one, so the bands are taken not to be inverted by it. Its band edges weren't searched for again with spin–orbit coupling, so its gap with that may be too wide.", "Without a U, the gap in r²SCAN of a compound with moments on an open d shell can be several times too narrow."]}, "run_times": {"relaxation_and_ground_state": ["The learned potential PET-MAD, first guess at the structure, which DFT may not use (18 atoms): 14 s on 4 vCPUs (AMD EPYC).", "r²SCAN single point, 7 runs (18 atoms): from 11 s (100 k-points, light settings) to 44 s (192 k-points, spin-polarised) on 4 vCPUs (AMD EPYC), summing to 2.8 min.", "r²SCAN single point, 8 runs (spin-polarised): from 13 s (36 atoms, 75 k-points, light settings) to 71 s (36 atoms, 96 k-points) on 16 vCPUs (AMD EPYC), summing to 3.5 min.", "r²SCAN relaxation (18 atoms, 192 k-points, spin-polarised, 6 steps): 27 s on 16 vCPUs (AMD EPYC).", "r²SCAN single point with band energies, 3 runs (36 atoms, spin-polarised): from 29 s (32 k-points, bands at 13 k-points) to 2.0 min (96 k-points, bands at 87 k-points) on 16 vCPUs (AMD EPYC), summing to 3.6 min.", "r²SCAN+SOC single point with band energies (36 atoms, 32 k-points, bands at 13 k-points): 5.5 min on 16 vCPUs (AMD EPYC).", "Together these used 3.7 vCPU-hours."]}}